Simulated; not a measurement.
{"formula": "Ni12Al3As", "space_group": "P4/mmm", "property": "relaxed structure and formation energy", "method": {"name": "r²SCAN", "program": "dft", "known_error": "On magnetic metals in our tests, it missed measured formation enthalpies by 0.08 eV per atom and volumes by 2% on average. Its competing phases and elements may have used any of our builds. Put on one zero, their energies agreed within 0.13 meV per atom in nine of ten, but about one magnetic run in fifty ended in another state."}, "notes": ["A learned potential took the relaxation's first steps, and DFT finished it. No distortion of lower symmetry was looked for, except any that an order of spins or orbitals brings, so the crystal may be unstable against one.", "The hull is built from a list of measured and predicted phases of these elements, in the same method. Most of those were relaxed by a learned potential and then loosely by DFT, which in a few left the potential's cell as it was.", "In our tests the cohesive energies of 22 transition metals missed by 0.4 eV per atom on average, and a compound carries its elements' errors in proportion.", "The states at the Fermi level are averaged over about 0.1 eV.", "A label such as Ni1 counts that element's sites, in the structure's order.", "The formation energy is relative to ferromagnetic fcc Ni, fcc Al and black As (not its usual form).", "Our list of phases has no other structure of this formula, so none was compared."], "caution": "Some of these results are doubtful; see the notes after them.", "values": {"formation_energy_eV_per_atom": -0.361, "energy_above_hull_meV_per_atom": 13, "cohesive_energy_eV_per_atom": 4.7, "band_gap_eV": 0.0, "states_at_fermi_level_per_eV_per_atom": 0.5, "unenhanced_sommerfeld_coefficient_mJ_per_K2_per_mol_of_atoms": 1.19, "density_g_per_cm3": 8.11, "volume_Å3_per_atom": 11.0, "magnetic_order": "antiferromagnetic", "kind_of_order_is_decided_in_this_method": false, "net_moment_μB_per_formula_unit": 0.0, "dimensions_of_bonding": 3, "is_polar": false, "nearest_neighbours_Å": {"Ni–Al": 2.48, "Ni–As": 2.49, "Ni–Ni": 2.49}, "neighbours": {"Ni1, Ni3 and Ni4": "4 Al at 2.48 to 2.49 Å and 8 Ni at 2.49 to 2.51 Å [cuboctahedron]", "Ni2": "4 As at 2.49 Å and 8 Ni at 2.51 Å", "Ni5": "8 Ni (6 at 2.49 and 2 at 2.51 Å), 2 As at 2.51 Å and 2 Al at 2.52 Å", "Al1 and Al2": "12 Ni at 2.48 to 2.52 Å [cuboctahedron]", "As": "12 Ni (4 at 2.49 and 8 at 2.51 Å) [AsNi₁₂ cuboctahedron]"}, "shortest_distances_of_other_pairs_Å": {"Al–Al": 3.51}, "lowest_mixture_of_other_formulas": [{"formula": "Ni3Al", "space_group": "Pm-3m", "share_of_atoms": 0.5, "formation_energy_eV_per_atom": -0.424, "structure_is_from": "the Materials Project"}, {"formula": "Ni5AlAs", "space_group": "P4/mmm", "share_of_atoms": 0.438, "formation_energy_eV_per_atom": -0.369, "structure_is_by_analogy": true}, {"formula": "Ni", "share_of_atoms": 0.062}], "energy_above_that_mixture_meV_per_atom": 13}, "structure": {"cell": {"a": 3.523, "c": 14.185}, "sites": [["Ni", "1a", 0, 0, 0], ["Ni", "1b", 0, 0, 0.5], ["Ni", "2g", 0, 0, 0.2501], ["Ni", "4i", 0, 0.5, 0.1243], ["Ni", "4i", 0, 0.5, 0.3741], ["Al", "1c", 0.5, 0.5, 0], ["Al", "2h", 0.5, 0.5, 0.2473], ["As", "1d", 0.5, 0.5, 0.5]], "relaxed_in": "r²SCAN", "before_relaxation": {"source": "a calculated one from the Alexandria database", "space_group": "P4/mmm", "cell": {"a": 3.565, "c": 14.322}, "sites": [["Ni", "1a", 0, 0, 0], ["Ni", "1b", 0, 0, 0.5], ["Ni", "2g", 0, 0, 0.2504], ["Ni", "4i", 0, 0.5, 0.1244], ["Ni", "4i", 0, 0.5, 0.3744], ["Al", "1c", 0.5, 0.5, 0], ["Al", "2h", 0.5, 0.5, 0.2472], ["As", "1d", 0.5, 0.5, 0.5]]}}, "notes_on_the_results": {"notes": ["Through its 4 As, Ni2 shares edges with 12 Ni, and corners with 20 Ni (Ni–As–Ni 120 to 180°). Through its 2 As, Ni5 shares edges with 3 Ni, and corners with 16 Ni (Ni–As–Ni 60 to 180°). That count leaves out Al.", "The relaxed crystal is itself among the listed phases, one from Alexandria.", "The magnetic order is undecided, since the lowest states are too close to rank with confidence. DFT often gives a metal weak moments that the real one lacks, so this one's may not be real."]}, "run_times": {"relaxation_and_ground_state": ["The learned potential PET-OMat, first guess at the structure, which DFT may not use (16 atoms): 9 s on 4 vCPUs (AMD EPYC).", "r²SCAN single point, 8 runs (16 atoms): from 17 s (196 k-points, light settings) to 35 s (196 k-points, spin-polarised, light settings) on 4 vCPUs (AMD EPYC), summing to 3.5 min.", "r²SCAN single point, 6 runs: from 16 s (16 atoms, 196 k-points, spin-polarised, light settings) to 58 s (32 atoms, 784 k-points, spin-polarised) on 16 vCPUs (AMD EPYC), summing to 3.5 min.", "r²SCAN relaxation (16 atoms, 256 k-points, spin-polarised, 7 steps): 30 s on 16 vCPUs (AMD EPYC).", "r²SCAN single point with band energies (32 atoms, 784 k-points, bands at 96 k-points, spin-polarised): 2.2 min on 16 vCPUs (AMD EPYC).", "Together these used 1.9 vCPU-hours."]}}